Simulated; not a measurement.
{"formula": "SrCaCdO2Cl2", "space_group": "Cm", "property": "spin–orbit splittings at the band edges", "method": {"name": "r²SCAN with spin–orbit coupling", "program": "dft", "known_error": "In our tests on 11 semiconductors with no atom heavier than tellurium, r²SCAN's split-off energies were typically 5% under the measured ones (in Carrier and Wei, arXiv:cond-mat/0403409), while its gaps are usually too narrow, and its spin splittings have had only one test against measurement (Sakano et al., arXiv:1205.3005)."}, "notes": ["The bands, and so the gap, were made self-consistent with spin–orbit coupling, with no atom moved.", "Coordinates of k are in the reciprocal axes of the conventional cell.", "The remaining notes are on the crystal's structure and ground state.", "The gap in r²SCAN is typically 20 to 30% too narrow, by our tests."], "values": {"r²SCAN_gap_without_the_coupling_eV": 3.84, "r²SCAN_gap_with_the_coupling_eV": 3.84, "valence_top_at": "near k = (0.83, 0, 0.17)", "conduction_bottom_at": "Γ", "valence_spin_splitting_meV": 2, "conduction_spin_splitting_meV": 0, "conduction_spin_splitting_coefficient_α_eV_Å": "under 0.05"}, "structure": {"cell": {"a": 12.408, "b": 3.874, "c": 7.132, "beta": 121.8}, "sites": [["Sr", "2a", 0, 0, 0], ["Ca", "2a", 0.4189, 0, 0.523], ["Cd", "2a", 0.202, 0, 0.7465], ["O", "2a", 0.022, 0, 0.6847], ["O", "2a", 0.3795, 0, 0.7995], ["Cl", "2a", 0.6059, 0, 0.3853], ["Cl", "2a", 0.7827, 0, 0.1348]], "relaxed_in": "r²SCAN", "starting_structure": "a calculated one from the Open Quantum Materials Database"}, "ground_state": {"method": "r²SCAN", "program": "dft", "energy_above_hull_meV_per_atom": 77, "magnetic_order": "none"}, "notes_on_the_results": {"notes": ["Without the coupling, neither edge is a threefold level that lies clear of the other bands, so no split-off energy is given.", "Spins at the valence edge: the band's two branches lie 2.0 meV apart. The edge lies 0.147 Å⁻¹ from the zone-boundary point k = (1, 0, 0), where time reversal makes them meet, and 5.2 meV higher than the band there. That is more than the splitting, so the edge has been moved by something else, and no linear coefficient describes it.", "Spins at the conduction edge: the band's two branches lie within 1 meV of each other. Near Γ they have no splitting that is linear in k, or one with a coefficient under 0.05 eV Å. The fit gives about 0.006, which is too small to be resolved here."]}, "run_times": {"this_property": ["r²SCAN+SOC single point with band energies (7 atoms, 72 k-points, with a search for the band edges over many further k-points): 25 s on 16 vCPUs (Intel Xeon)."]}}